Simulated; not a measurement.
{"formula": "OsTe2", "space_group": "Pnnm", "property": "point defect", "of": {"defect": "N on Te's site"}, "method": {"name": "HSE06 supercell at one k-point, with the atoms held where r²SCAN left them after a search in PBEsol, and corrected for its size", "program": "VASP 6.6.1, with our DFT code for the band gap and the permittivities, and pydefect 0.10.1 for the correction"}, "notes": ["Charges from +3 to −1 were calculated, in a supercell of 48 atoms whose images lie 10.6 Å apart. There, at one mean-value k-point, away from Γ, VASP relaxed 19 defect structures with PBEsol, and then, with r²SCAN, the best at each charge that the defect held. A relaxation stops, often at its first step in the second functional, once it is predicted to gain under 4 meV more in the first or 8 meV in the second, and that gain is counted. One that runs out of steps may have up to 50 meV left. The size correction (after Kumagai and Oba) uses a static permittivity of 18 to 27 by axis.", "Only the nearest neighbours are listed, so longer bonds may be left out."], "caution": "Some of these results are doubtful; see the notes after them.", "structure": {"cell": {"a": 5.32, "b": 6.436, "c": 4.072}, "sites": [["Os", "2a", 0, 0, 0], ["Te", "4g", 0.2224, 0.367, 0]], "relaxed_in": "r²SCAN", "starting_structure": "a calculated one from the Materials Cloud three-dimensional crystals database, as copied in the data set Massive Atomic Diversity"}, "values": {"host_band_gap_eV": 1.12, "stable_charges": [1, 0, -1], "further_charges_may_be_stable": true, "transition_levels": [{"charges": "+1/0", "above_valence_band_eV": null, "below_conduction_band_eV": null}, {"charges": "0/-1", "above_valence_band_eV": null, "below_conduction_band_eV": null}]}, "ground_state": {"method": "r²SCAN", "program": "our DFT code", "energy_above_hull_meV_per_atom": 0, "magnetic_order": "none"}, "notes_on_the_results": {"notes": ["VASP then ran HSE06 on five of the defect's structures and on the perfect cell, with the atoms held. Those are the states that were stable in r²SCAN or might become so, and the hybrid hasn't tested any other charge. The valence-band top is the perfect cell's highest level, moved by r²SCAN's step from its k-point to the true top, and the gap of 1.1 eV is HSE06's by our DFT code. These values leave out spin–orbit coupling, which narrows the ground state's gap by 0.03 eV.", "A charge of +2 isn't counted, since in r²SCAN the last carrier at +2 lies on the host, and is repelled by the defect.", "A carrier is widely spread in the hybrid. In so small a cell its exchange with itself and the size correction then make its level too deep, so that isn't settled.", "As the Fermi level rises through the gap, the defect's charge seems to go from +2 to +1, then 0, then −1. (+2/+1) isn't settled, and came out 0.22 eV above the valence-band top and 0.91 eV below the conduction-band bottom. (+1/0) isn't settled, and came out 0.98 eV above the valence-band top and 0.15 eV below the conduction-band bottom. (0/−1) isn't settled, and came out 0.98 eV above the valence-band top and 0.15 eV below the conduction-band bottom.", "Counting from the valence-band top, the study from r²SCAN's energies, in the same gap, has (+2/+1) at 0.25 eV; (+1/0) at 1.01 eV. Not all of that study's levels are settled.", "At a charge of −1, it has 3 Os at 2.34 to 2.75 Å and 1 Te at 2.36 Å, where Te had 3 Os at 2.65 Å and 1 Te at 2.92 Å. At a charge of 0, with one unpaired electron and 51% of the atoms' spin on one Os, it has 2 Os at 1.86 Å, where Te had 3 Os at 2.65 Å and 1 Te at 2.92 Å (of which 1 Os is now 3.54 Å away and 1 Te is now 3.26 Å away), and lies 0.9 Å off the site. At a charge of +1, it has 2 Os at 1.86 Å, where Te had 3 Os at 2.65 Å and 1 Te at 2.92 Å (of which 1 Os is now 3.49 Å away and 1 Te is now 3.26 Å away), and lies 0.9 Å off the site. At a charge of +2, with one unpaired electron and 80% of the atoms' spin on one Te and three Os, it has 2 Os at 1.86 Å, where Te had 3 Os at 2.65 Å and 1 Te at 2.92 Å (of which 1 Os is now 3.49 Å away and 1 Te is now 3.45 Å away), and lies 0.9 Å off the site.", "At a charge of 0 a carrier has a wide orbital, which in so small a cell gains up to 0.12 eV too much by exchange with itself, so it may be bound that much less.", "This method has missed carriers that trap themselves on low-spin Co in its oxides, so it may miss one on Os here, and a level near a band edge may in truth be deeper. That near the valence-band top, and at so high a charge, (+2/+1) may not lie in the gap at all, given the error of the correction for the cell's size.", "The remaining notes are on the crystal's structure and ground state.", "Without spin–orbit coupling, a narrow gap in r²SCAN of a compound of Sb, Te, Hg or Tl can be too wide as well as too narrow."], "on_the_method": {"known_error": "Only two deep acceptors' levels were checked, which were 0.06 and 0.13 eV deeper than measured."}}, "run_times": {"this_property": ["Our DFT code, r²SCAN single point (6 atoms, 72 k-points): 5 s on 4 vCPUs (AMD EPYC).", "Our DFT code, HSE06 single point with band energies (6 atoms, 128 k-points, bands at 6 k-points): 76 s on 16 vCPUs (Intel Xeon).", "Our DFT code, HSE06 single point (6 atoms, 128 k-points): 75 s on 16 vCPUs (Intel Xeon).", "Our DFT code, r²SCAN single point with band energies (6 atoms, 180 k-points, bands at 4 k-points): 7 s on 4 vCPUs (AMD EPYC).", "Our DFT code, r²SCAN DFPT Γ-point phonons, permittivity and Born charges with their ground state (6 atoms, 160 k-points, further k-points of its own for the field's response): 35 s on 16 vCPUs (AMD EPYC).", "pydefect, finite-size charge corrections, 23 runs: 2 to 4 s each on 4 vCPUs, summing to 68 s.", "Its runs, timed or not, include those on the perfect crystal, and the semilocal search for the defect's structures."]}}